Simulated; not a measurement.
{"formula": "GeVSe3", "space_group": "P-1", "property": "orbital make-up of the electronic states", "method": {"name": "r²SCAN+rVV10, with Löwdin's projections of the states", "program": "our DFT code", "known_error": "In our tests on 61 crystals, our DFT code and VASP agreed within 0.05 eV on a centre and 1 point on a share nine times in ten, but another choice of orbitals often changes a share by 10 to 60% of itself, and typically moves a centre by 0.1 eV, or by 0.3 for an early metal's d and 0.7 for a metal's p."}, "notes": ["Our DFT code projects the states on free atoms' orbitals, made orthogonal by Löwdin's method, and our own script averages over energy, so counts and shares are approximate.", "A shell's centre is the mean energy of the middle 80% of its filled states, over all its element's atoms, and its marks are the means around their 10% and 90% points. Its count includes its share of the bonds, so a formally empty shell has one too.", "Energies are from the valence-band top, and states are counted down to −17 eV. A shell may have gaps between its marks, so its centre is a mean and needn't be a level. Weight in a distant band can pull a mark far out, and the centre too.", "The shares of the highest filled and the lowest empty state are means over any states that are degenerate with them. Those within 0.3 eV can differ, since a flatter band nearby can outweigh that state.", "The rest of the states lies in shells that aren't named, such as most elements' outer s, or in no orbital, as between the atoms. Most metals' empty p shells aren't projected on, so their neighbours' counts and shares take in part of that weight.", "These states are calculated without spin–orbit coupling, which would split Se 4p.", "The remaining notes are on the crystal's structure and ground state.", "The crystal's structure is within 0.1 Å of space group R-3.", "Without a U, the gap in r²SCAN+rVV10 of a compound with moments on an open d shell can be several times too narrow.", "r²SCAN+rVV10 can choose the wrong magnetic order, or give one to a crystal that really has none."], "values": {"filled_shells": {"Ge 4s": {"electrons_per_atom": 1.3, "centre_eV": -9.26, "lower_mark_eV": -14.1, "upper_mark_eV": -4.6}, "Ge 4p": {"electrons_per_atom": 2.4, "centre_eV": null, "lower_mark_eV": null, "upper_mark_eV": -0.9}, "V 3d": {"electrons_per_atom": 3.6, "centre_eV": -1.45, "lower_mark_eV": -4.0, "upper_mark_eV": -0.2}, "Se 4p": {"electrons_per_atom": 4.5, "centre_eV": -2.67, "lower_mark_eV": -5.2, "upper_mark_eV": -0.8}}, "shares_within_0.3_eV_of_the_valence_band_top_percent": {"V 3d": 59, "Se 4p": 33, "Ge 4p": 5, "the rest": 3}, "shares_within_0.3_eV_of_the_conduction_band_bottom_percent": {"V 3d": 81, "Se 4p": 15, "Ge 4p": 2, "the rest": 2}, "shares_of_the_highest_filled_state_percent": {"V 3d": 59, "Se 4p": 38, "Ge 4p": 1, "the rest": 2}, "shares_of_the_lowest_empty_state_percent": {"V 3d": 76, "Se 4p": 18, "Ge 4p": 4, "the rest": 2}}, "structure": {"cell": {"a": 6.375, "b": 6.377, "c": 7.408, "alpha": 64.6, "beta": 64.39, "gamma": 60.05}, "sites": [["Ge", "2i", 0.061, 0.0609, 0.3174], ["V", "2i", 0.3339, 0.3341, 0.4981], ["Se", "2i", 0.0829, 0.4494, 0.2478], ["Se", "2i", 0.2799, 0.9172, 0.7521], ["Se", "2i", 0.4491, 0.721, 0.2472]], "relaxed_in": "r²SCAN+rVV10", "starting_structure": "a calculated one from the Alexandria database"}, "ground_state": {"method": "r²SCAN+rVV10", "program": "our DFT code", "energy_above_hull_meV_per_atom": 23, "magnetic_order": "antiferromagnetic"}, "notes_on_the_results": {"notes": ["Part of Ge 4p lies far down, among the s bands, which pull its lower mark down to −13.0 eV, and can pull its centre too, which comes out at −5.09 eV, so neither is given as a value."]}, "run_times": {"this_property": ["Our DFT code, r²SCAN+rVV10 single point with density of states (20 atoms, 75 k-points, 540-point k-mesh for the density of states, spin-polarised): 3.1 min on 16 vCPUs (Intel Xeon)."]}}